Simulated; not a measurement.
{"formula": "Y4SnTeSe2", "space_group": "P2/m", "property": "Mössbauer parameters", "of": {"nucleus": "119Sn"}, "method": {"name": "r²SCAN+rVV10", "program": "dft", "known_error": "In our tests its isomer shifts missed 27 measured ones by 0.12 mm/s on average, and its splittings were typically a quarter off, and too large for tin(II)."}, "notes": ["The parameters are for atoms at rest. Velocities are for the γ ray of 23.87 keV. The splitting has the sign of eQVzz, for the excited level's tabulated quadrupole moment Q of −132 mb (Stone, IAEA, INDC(NDS)-0833, 2021).", "The isomer shift is against CaSnO₃ or SnO₂, from the density at the nucleus by a straight line that is fitted to the measured shifts of 27 sites. How well it ranks similar crystals hasn't been tested.", "Spin–orbit coupling is left out, which can move the gradients at and beside Sn and Te. In our tests it moved some heavy elements' by next to nothing, and Bi's in Bi₂Se₃ by over half."], "structure": {"cell": {"a": 7.291, "b": 4.213, "c": 7.342, "beta": 109.42}, "sites": [["Y", "2m", 0.2669, 0, 0.7659], ["Y", "2n", 0.2598, 0.5, 0.2458], ["Sn", "1a", 0, 0, 0], ["Te", "1f", 0, 0.5, 0.5], ["Se", "1e", 0.5, 0.5, 0], ["Se", "1g", 0.5, 0, 0.5]], "relaxed_in": "r²SCAN+rVV10", "starting_structure": "a calculated one from the Alexandria database"}, "values": {"sites": {"Sn": {"isomer_shift_mm_per_s": 1.85, "quadrupole_splitting_mm_per_s": 0.02, "Vzz_1e21_V_per_m2": -0.29, "asymmetry": 0.58, "Vzz_axis": "along a"}}}, "ground_state": {"method": "r²SCAN+rVV10", "program": "dft", "energy_above_hull_meV_per_atom": 26, "magnetic_order": "none"}, "notes_on_the_results": {"notes": ["By Löwdin's projections, Sn's valence shell holds 1.36 s and 3.40 p electrons, of which the p orbital along the axis of Vzz holds 1.15 electrons, and the two across it 1.13 each on average. These counts move charge from anions to cations, so they compare only between sites with like neighbours, and to about 0.03 electron. In our tests an imbalance of under 0.2 electron followed the gradient poorly. In a few test crystals an s electron was worth about +3.6 mm/s of shift, and a p electron −0.4."]}, "run_times": {"this_property": ["r²SCAN+rVV10 single point with electric field gradients, 2 runs (8 atoms): 18 s (864 k-points) and 27 s (1,936 k-points) on 16 vCPUs (AMD EPYC).", "r²SCAN+rVV10 single point (8 atoms, 420 k-points): 20 s on 16 vCPUs (AMD EPYC).", "Together these used 17 vCPU-minutes."]}}